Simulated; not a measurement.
{"formula": "K4VCl6", "space_group": "P4/mnc", "property": "relaxed structure and formation energy", "method": {"name": "r²SCAN+U+rVV10 (U = 1 eV on V)", "program": "dft", "known_error": "On oxides and halides with a U in our tests, it missed measured formation enthalpies by 0.03 eV per atom and volumes by 2% on average. Its competing phases and elements may have used any of our builds. Put on one zero, their energies agreed within 0.13 meV per atom in nine of ten, but about one magnetic run in fifty ended in another state."}, "notes": ["A learned potential took the relaxation's first steps, and DFT finished it. No distortion of lower symmetry was looked for, except any that an order of spins or orbitals brings, so the crystal may be unstable against one.", "The hull is built from a list of measured and predicted phases of these elements, in the same method. Most of those were relaxed by a learned potential and then loosely by DFT, which in a few left the potential's cell as it was.", "The energies of the metals with a U, and of O₂, F₂ and Cl₂, each have a shift that is fitted to measured formation enthalpies.", "A label such as Cl1 counts that element's sites, in the structure's order.", "The formation energy is relative to bcc K, V's fitted energy and Cl₂'s fitted energy.", "In our tests on five chlorides and bromides, the gap in r²SCAN with a U was up to 1.5 eV too narrow.", "r²SCAN+U+rVV10 can choose the wrong magnetic order, or give one to a crystal that really has none."], "caution": "Some of these results are doubtful; see the notes after them.", "values": {"formation_energy_eV_per_atom": -2.063, "energy_above_hull_meV_per_atom": 26, "band_gap_eV": 3.39, "gap_is_direct": true, "least_direct_gap_eV": 3.39, "density_g_per_cm3": 2.36, "volume_Å3_per_atom": 26.85, "magnetic_order": "antiferromagnetic", "kind_of_order_is_decided_in_this_method": false, "net_moment_μB_per_formula_unit": 0.0, "dimensions_of_bonding": 3, "is_polar": false, "nearest_neighbours_Å": {"V–Cl": 2.48, "K–Cl": 3.1}, "neighbours": {"K": "8 Cl (4 at 3.10, 2 at 3.11 and 2 at 3.77 Å) and 2 V at 3.78 Å", "V": "6 Cl (2 at 2.48 and 4 at 2.57 Å) [VCl₆ octahedron]", "Cl1": "1 V at 2.48 Å and 4 K at 3.10 Å", "Cl2": "1 V at 2.57 Å and 6 K (2 at 3.10, 2 at 3.11 and 2 at 3.77 Å)"}, "shortest_distances_of_other_pairs_Å": {"K–K": 3.79}, "lowest_mixture_of_other_formulas": [{"formula": "KCl", "space_group": "Fm-3m", "share_of_atoms": 0.545, "formation_energy_eV_per_atom": -2.232, "structure_is_from": "the Materials Project"}, {"formula": "KVCl3", "space_group": "Pnma", "share_of_atoms": 0.455, "formation_energy_eV_per_atom": -1.897, "structure_is_by_analogy": true}], "energy_above_that_mixture_meV_per_atom": 17}, "structure": {"cell": {"a": 8.233, "c": 8.712}, "sites": [["K", "8g", 0.1627, 0.6627, 0.25], ["V", "2a", 0, 0, 0], ["Cl", "4e", 0, 0, 0.2845], ["Cl", "8h", 0.1021, 0.2944, 0]], "relaxed_in": "r²SCAN+U+rVV10 (U = 1 eV on V)", "before_relaxation": {"source": "a calculated one from the Alexandria database", "space_group": "P4/mnc", "cell": {"a": 8.578, "c": 8.949}, "sites": [["K", "8g", 0.1792, 0.6792, 0.25], ["V", "2a", 0, 0, 0], ["Cl", "4e", 0, 0, 0.2784], ["Cl", "8h", 0.0807, 0.2859, 0]]}}, "notes_on_the_results": {"notes": ["The crystal lies 26 meV per atom above another structure of this formula, one built by analogy with a form of K₄MnBr₆, in space group R-3c. That structure has a formation energy of −2.089 eV per atom and 27.2 Å³ per atom, and is listed with 22 atoms in its primitive cell. On its own mesh of k-points, that structure's gap is 3.5 eV in r²SCAN+U+rVV10 (a full calculation may find another magnetic order, and a gap that differs by about 1 eV).", "The relaxed crystal is itself among the listed phases, one from Alexandria.", "The magnetic order is undecided, since the lowest states are too close to rank with confidence. The spins lie 7.3 Å or more apart and hardly couple, so they would be paramagnetic at all but the lowest temperatures.", "The gap depends on the order: in r²SCAN+U+rVV10 and on the same k-points, another state, with a net moment of 3.0 μB per formula unit, has a gap that is 0.07 eV narrower.", "Occupations of the d shells' natural orbitals, out of 1 for each spin, with U = 1 eV on V: V, majority 0.99 × 3, 0.17, 0.14 and minority 0.13, 0.11, 0.04 × 2, 0.03.", "The band gap is direct, at Γ. The valence bands are as high at X, to within 0.01 eV."]}, "run_times": {"relaxation_and_ground_state": ["The learned potential PET-OMat, first guess at the structure, which DFT may not use (22 atoms): 13 s on 4 vCPUs (AMD EPYC).", "r²SCAN+U+rVV10 single point, 5 runs (spin-polarised): from 8 s (22 atoms, 3×3×3 k-mesh) to 22 s (22 atoms, 5×5×5 k-mesh) on 16 vCPUs, summing to 65 s.", "r²SCAN+U+rVV10 single point, 2 runs (22 atoms, spin-polarised, light settings): 12 s (3×3×3 k-mesh) and 13 s (16 k-points) on 4 vCPUs (AMD EPYC).", "r²SCAN+U+rVV10 relaxation (22 atoms, 3×3×3 k-mesh, spin-polarised, 6 steps): 20 s on 16 vCPUs (Intel Xeon).", "r²SCAN+U+rVV10 single point (22 atoms, 3×3×3 k-mesh, light settings): 12 s on 4 vCPUs (AMD EPYC).", "r²SCAN+U+rVV10 single point with band energies, 2 runs (22 atoms, 5×5×5 k-mesh, spin-polarised): 49 s (bands at 42 k-points) and 69 s (bands at 59 k-points) on 16 vCPUs (Intel Xeon).", "Together these used 57 vCPU-minutes."]}}